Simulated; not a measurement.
{"material": "amorphous SiO₂/largely crystalline HfO₂ with an oxide layer of 75% Ta and 25% Pr", "family": "dipole layers between amorphous silica and largely crystalline hafnia", "design": {"dopant": "Pr", "codopant": "Ta", "share": 75}, "added_cations_1e14_per_cm2": {"Pr": 1.81, "Ta": 5.44}, "method": "Learned potentials made this structure. NEP89 quenched the two films, and PET-MAD relaxed them, and then, with every mass set to 25 u, melted the middle of the stack at 5000 K, held it at 3200 K for 4.5 ps, cooled it to 1400 K in 9 ps and then to 100 K, and relaxed it. r²SCAN in our DFT code at 500 eV (PAW, Γ point, dipole correction) then relaxed it for up to 12 steps, towards 0.12 eV/Å. Atoms tagged 0 stayed where the potentials put them, and those tagged 2 moved as one body. The undoped stacks' and crystalline oxides' values were calculated beforehand in our DFT code, with the same PAW files. A threshold shift is the vacuum step of a blank, which is the same stack with a layer of HfO₂, less this stack's. The learned potential is poor for open 4f shells, so it melted La in place of Pr, and only the DFT relaxation tells the two apart. There Pr is trivalent, with its 4f electrons held in the core, so their levels are left out of the gap.", "check_against_measurements": "This method missed its check: for six elements, differences between mean shifts were 0.32 V off, where 0.25 was allowed and predicting no change gives 0.44. That supports a large change's direction, and not its size. The other quantities are unchecked. No measured shift was compared for Pr.", "limits": "There is no silicon channel, gate metal or fixed charge, and the layer was put at the interface by hand. The potentials have no explicit long-range electrostatics. PET-MAD's energies favour large dipoles more than r²SCAN's do, so it probably exaggerates differences between layers. The slab's free faces can set its gap. The melt's height is fixed by an assumed volume for each oxide, which the added thickness mostly repeats.", "note": "This is one small glass. Its step scatters from glass to glass by 0.6 to 1.2 V, depending on the layer, so only the mean of many is a prediction. A state's shares are as our DFT code divides it among the atoms, and another division would give other shares.", "caution": "Some of these results are doubtful; see the notes after them.", "zero_of_the_shifts": "The blank only adds HfO₂ to HfO₂, which should shift nothing, yet its vacuum step lies 0.26 ± 0.05 V from that of the stack with no layer, for an unknown cause. So the zero of these shifts is unsure by about that much, and those from the blank were mostly more negative than the measured ones. This layer's mean shift is negative from the blank and positive from the stack with no layer, so the calculation doesn't show which way it moves a threshold.", "threshold_shift_of_all_cells_V": {"mean": -0.26, "standard_error": 0.074, "cells": 127, "mean_from_the_stack_with_no_layer": 0.009}, "r2SCAN": {"vacuum_step_hafnia_less_silica_eV": -1.498, "slab_gap_eV": 4.007, "highest_filled_state_shares": {"O": 0.95, "Si": 0.0, "Hf": 0.05, "Ta": 0.0, "Pr": 0.0}, "lowest_empty_state_shares": {"O": 0.37, "Si": 0.0, "Hf": 0.14, "Ta": 0.49, "Pr": 0.01}, "threshold_shift_V": -0.146, "largest_force_left_eV_per_angstrom": 0.101, "dopants": {"Pr": {"effective_coordination_number": 5.66, "oxygen_bond_angstrom": 2.433, "share_of_its_oxygens_on_Si": 0.42, "share_of_its_oxygens_on_Hf": 0.67}, "Ta": {"effective_coordination_number": 5.05, "oxygen_bond_angstrom": 1.937, "share_of_its_oxygens_on_Si": 0.07, "share_of_its_oxygens_on_Hf": 0.79}}, "Si_O_Si_bridges": 44, "oxygens_on_one_Si": 8, "O_O_bonds": 0}, "structure_from_the_learned_potentials": {"cell_angstrom": [10.5, 10.5, 29.0], "elements": "O Si Si O O Si Si O O Si O O Si O O O O O Si O O O O O O O O O Si O O Si O O O Si Si O O O Si O O O Si O O Si O O Si Si Si O Si O O O O Si O O Si Si Si O Si Si O O O O O O Hf O Hf Hf O O O O Hf Hf O Hf O O O O O O Hf Hf O O Hf Hf O O Hf O O Hf Hf O O O O Hf Hf O O Hf O O Hf O O O O O Hf O O Hf O Hf O Hf O O O O Hf O O O Hf O O O O Hf O Ta Ta O O O O Ta O Ta Ta Pr O O O O O O O O Pr O O O O Ta", "tags": "01110100000101101000111101010101000000001111011110100011100101011101100111221122212122111222121122112212222111121121112212121211122222121122112111111111111111111111111111", "positions_angstrom": [[0.079, 10.281, 7.392], [4.566, 4.276, 14.89], [7.05, 5.768, 10.646], [0.654, 3.42, 9.465], [1.404, 2.57, 7.189], [6.947, 3.326, 8.854], [5.028, 10.358, 6.757], [2.867, 2.865, 5.078], [10.083, 4.404, 7.412], [9.795, 4.608, 5.801], [2.537, 8.238, 8.161], [8.416, 2.992, 9.462], [1.362, 2.436, 5.567], [9.004, 8.797, 11.645], [4.451, 0.439, 10.67], [9.0, 10.304, 5.233], [7.67, 7.151, 10.052], [5.268, 10.115, 8.336], [1.043, 3.939, 7.988], [8.203, 4.44, 5.45], [8.742, 9.197, 9.019], [5.601, 6.197, 11.325], [1.768, 2.335, 13.143], [0.71, 8.73, 10.08], [4.459, 1.349, 6.453], [0.552, 9.505, 12.824], [0.972, 0.906, 5.177], [4.552, 8.256, 10.024], [0.024, 10.211, 5.755], [1.729, 4.598, 11.794], [4.045, 9.175, 6.224], [5.016, 1.973, 10.909], [6.815, 3.069, 7.233], [0.403, 8.743, 5.234], [2.076, 5.134, 7.594], [9.358, 0.05, 8.445], [3.682, 5.298, 7.816], [0.218, 3.483, 5.04], [10.279, 6.094, 5.351], [7.656, 1.917, 5.114], [4.306, 6.74, 10.529], [0.471, 6.981, 12.065], [7.894, 5.208, 11.865], [3.747, 2.871, 11.416], [0.621, 7.326, 5.974], [3.974, 5.621, 9.381], [6.159, 1.961, 12.015], [5.208, 9.726, 9.894], [6.691, 9.608, 10.552], [2.228, 7.192, 5.763], [0.15, 8.514, 11.616], [4.264, 2.882, 5.925], [7.805, 0.562, 5.979], [8.265, 0.832, 7.524], [9.866, 2.578, 10.05], [5.714, 2.486, 9.526], [6.756, 4.876, 9.317], [6.435, 10.212, 5.974], [4.238, 3.925, 7.182], [1.608, 6.109, 11.295], [4.31, 6.599, 7.062], [1.24, 6.298, 9.712], [3.308, 7.849, 6.772], [2.707, 3.505, 12.506], [1.148, 7.696, 8.857], [9.933, 0.99, 9.644], [7.058, 3.302, 5.662], [7.983, 8.684, 10.339], [3.046, 6.825, 11.534], [5.545, 3.432, 5.045], [0.199, 7.421, 7.558], [10.062, 2.863, 11.628], [1.182, 8.322, 18.354], [8.032, 0.544, 15.45], [4.139, 3.727, 22.434], [0.257, 3.73, 23.908], [5.389, 8.999, 19.666], [6.24, 6.443, 17.055], [5.554, 5.482, 21.951], [3.025, 5.477, 22.146], [2.699, 0.226, 23.957], [4.17, 9.07, 14.436], [6.803, 1.976, 23.534], [0.01, 5.503, 19.578], [8.276, 5.477, 22.146], [6.804, 8.976, 23.535], [2.094, 4.824, 16.842], [9.031, 1.83, 18.281], [0.061, 0.934, 14.516], [7.948, 7.226, 23.958], [5.508, 3.73, 23.906], [5.552, 1.98, 21.949], [3.034, 3.997, 18.487], [1.554, 8.975, 23.536], [5.895, 10.24, 16.774], [9.609, 3.762, 20.272], [1.554, 5.476, 23.537], [4.14, 7.227, 22.435], [6.697, 0.202, 19.269], [7.034, 9.748, 13.506], [1.553, 1.976, 23.534], [0.258, 0.23, 23.908], [0.525, 6.703, 15.39], [9.391, 3.727, 22.434], [9.39, 7.229, 22.435], [0.257, 7.232, 23.91], [0.303, 1.981, 21.951], [4.796, 5.361, 18.208], [4.241, 2.173, 18.454], [7.854, 0.346, 17.477], [7.967, 3.731, 18.097], [3.026, 8.976, 22.146], [6.762, 3.49, 19.806], [6.95, 1.823, 13.771], [7.949, 0.226, 23.957], [1.897, 5.385, 19.455], [4.876, 1.6, 16.599], [1.594, 2.755, 18.929], [2.698, 7.224, 23.959], [3.025, 1.979, 22.145], [1.272, 0.184, 19.207], [8.275, 8.978, 22.146], [9.102, 10.009, 13.868], [2.7, 3.726, 23.96], [10.081, 6.512, 17.672], [9.389, 0.228, 22.433], [4.378, 0.221, 20.395], [5.58, 1.794, 19.857], [6.73, 2.258, 17.31], [4.139, 0.228, 22.433], [5.507, 0.231, 23.907], [0.305, 5.482, 21.952], [8.276, 1.978, 22.144], [5.507, 7.23, 23.91], [10.364, 9.08, 19.73], [0.304, 8.98, 21.95], [1.377, 9.314, 16.124], [6.379, 8.017, 18.282], [6.804, 5.476, 23.536], [5.554, 8.98, 21.951], [4.834, 7.089, 20.324], [9.299, 9.35, 17.911], [7.95, 3.726, 23.959], [0.01, 1.967, 19.712], [9.967, 4.179, 17.801], [5.685, 5.327, 19.915], [5.873, 9.436, 14.972], [9.707, 7.255, 20.293], [5.102, 5.708, 15.394], [8.709, 1.181, 12.846], [4.051, 3.357, 16.117], [0.398, 5.034, 16.299], [7.609, 5.026, 16.501], [10.43, 8.094, 16.613], [10.125, 2.5, 13.498], [7.416, 5.429, 14.056], [7.288, 5.658, 18.934], [3.807, 9.074, 18.396], [0.201, 3.911, 14.812], [5.933, 3.608, 14.263], [6.593, 7.751, 15.506], [9.492, 0.247, 20.371], [3.478, 4.308, 13.687], [8.434, 3.276, 14.085], [2.356, 0.08, 14.207], [9.22, 8.56, 15.275], [4.3, 3.914, 20.303], [5.239, 1.019, 14.647], [3.032, 0.642, 16.541], [2.3, 9.894, 17.819]]}, "structure_after_r2SCAN": {"cell_angstrom": [10.5, 10.5, 29.0], "elements": "O Si Si O O Si Si O O Si O O Si O O O O O Si O O O O O O O O O Si O O Si O O O Si Si O O O Si O O O Si O O Si O O Si Si Si O Si O O O O Si O O Si Si Si O Si Si O O O O O O Hf O Hf Hf O O O O Hf Hf O Hf O O O O O O Hf Hf O O Hf Hf O O Hf O O Hf Hf O O O O Hf Hf O O Hf O O Hf O O O O O Hf O O Hf O Hf O Hf O O O O Hf O O O Hf O O O O Hf O Ta Ta O O O O Ta O Ta Ta Pr O O O O O O O O Pr O O O O Ta", "tags": "01110100000101101000111101010101000000001111011110100011100101011101100111221122212122111222121122112212222111121121112212121211122222121122112111111111111111111111111111", "positions_angstrom": [[0.079, 10.281, 7.392], [4.531, 4.042, 14.754], [7.063, 5.734, 10.589], [0.633, 3.406, 9.45], [1.404, 2.57, 7.189], [6.922, 3.29, 8.841], [5.028, 10.358, 6.757], [2.867, 2.865, 5.078], [10.083, 4.404, 7.412], [9.795, 4.608, 5.801], [2.537, 8.238, 8.161], [8.391, 2.962, 9.436], [1.362, 2.436, 5.567], [9.007, 8.67, 11.587], [4.416, 0.355, 10.647], [9.0, 10.304, 5.233], [7.653, 7.105, 9.949], [5.268, 10.115, 8.336], [1.043, 3.939, 7.988], [8.203, 4.44, 5.45], [8.752, 9.183, 8.994], [5.632, 6.162, 11.318], [1.755, 2.126, 12.975], [0.716, 8.67, 10.06], [4.459, 1.349, 6.453], [0.576, 9.351, 12.76], [0.972, 0.906, 5.177], [4.526, 8.201, 10.022], [0.024, 10.211, 5.755], [1.723, 4.477, 11.704], [4.045, 9.175, 6.224], [5.008, 1.884, 10.823], [6.815, 3.069, 7.233], [0.403, 8.743, 5.234], [2.076, 5.134, 7.594], [9.358, 0.05, 8.445], [3.682, 5.298, 7.816], [0.218, 3.483, 5.04], [10.279, 6.094, 5.351], [7.656, 1.917, 5.114], [4.313, 6.685, 10.542], [0.45, 6.844, 12.005], [7.952, 5.161, 11.76], [3.759, 2.797, 11.326], [0.621, 7.326, 5.974], [3.979, 5.585, 9.382], [6.202, 1.828, 11.869], [5.196, 9.659, 9.873], [6.683, 9.539, 10.515], [2.228, 7.192, 5.763], [0.146, 8.376, 11.562], [4.264, 2.882, 5.925], [7.805, 0.562, 5.979], [8.265, 0.832, 7.524], [9.844, 2.564, 10.015], [5.684, 2.418, 9.446], [6.709, 4.832, 9.289], [6.435, 10.212, 5.974], [4.238, 3.925, 7.182], [1.621, 6.003, 11.256], [4.31, 6.599, 7.062], [1.278, 6.251, 9.676], [3.308, 7.849, 6.772], [2.666, 3.351, 12.398], [1.166, 7.656, 8.841], [9.936, 0.976, 9.64], [7.058, 3.302, 5.662], [7.976, 8.626, 10.281], [3.049, 6.726, 11.547], [5.545, 3.432, 5.045], [0.199, 7.421, 7.558], [10.013, 2.836, 11.589], [1.186, 8.058, 18.131], [8.029, 0.318, 15.31], [4.109, 3.41, 22.218], [0.227, 3.413, 23.692], [5.357, 8.695, 19.46], [6.225, 6.187, 16.893], [5.524, 5.165, 21.735], [2.995, 5.16, 21.93], [2.669, -0.091, 23.74], [4.154, 8.842, 14.177], [6.772, 1.659, 23.318], [-0.01, 5.195, 19.396], [8.246, 5.161, 21.93], [6.773, 8.659, 23.318], [2.128, 4.545, 16.652], [9.021, 1.542, 18.078], [0.056, 0.75, 14.428], [7.918, 6.909, 23.742], [5.478, 3.413, 23.69], [5.522, 1.663, 21.732], [3.012, 3.694, 18.296], [1.524, 8.658, 23.32], [5.881, 9.952, 16.566], [9.569, 3.444, 20.057], [1.523, 5.159, 23.32], [4.11, 6.911, 22.219], [6.678, -0.101, 19.088], [7.048, 9.547, 13.354], [1.523, 1.66, 23.318], [0.228, -0.087, 23.691], [0.621, 6.463, 15.22], [9.361, 3.41, 22.218], [9.36, 6.912, 22.218], [0.227, 6.915, 23.694], [0.273, 1.664, 21.734], [4.778, 5.086, 18.013], [4.19, 1.853, 18.273], [7.838, 0.041, 17.314], [7.958, 3.439, 17.928], [2.996, 8.659, 21.93], [6.733, 3.197, 19.614], [6.947, 1.612, 13.631], [7.919, -0.091, 23.741], [1.873, 5.087, 19.259], [4.86, 1.314, 16.427], [1.551, 2.474, 18.697], [2.668, 6.907, 23.742], [2.995, 1.662, 21.929], [1.26, -0.094, 19.01], [8.245, 8.661, 21.93], [9.116, 9.82, 13.763], [2.669, 3.409, 23.744], [10.102, 6.261, 17.473], [9.359, -0.089, 22.217], [4.35, -0.085, 20.176], [5.558, 1.493, 19.646], [6.69, 1.962, 17.187], [4.108, -0.089, 22.217], [5.477, -0.086, 23.691], [0.274, 5.165, 21.736], [8.246, 1.661, 21.928], [5.477, 6.914, 23.693], [10.346, 8.77, 19.505], [0.274, 8.664, 21.734], [1.371, 9.092, 15.927], [6.41, 7.765, 18.092], [6.774, 5.159, 23.32], [5.524, 8.663, 21.735], [4.798, 6.792, 20.115], [9.284, 9.055, 17.704], [7.919, 3.409, 23.742], [-0.006, 1.654, 19.505], [9.95, 3.933, 17.618], [5.658, 5.022, 19.713], [5.846, 9.175, 14.76], [9.687, 6.952, 20.081], [5.077, 5.469, 15.254], [8.725, 0.988, 12.718], [4.076, 3.086, 15.97], [0.427, 4.807, 16.154], [7.584, 4.768, 16.356], [10.456, 7.836, 16.39], [10.104, 2.313, 13.405], [7.319, 5.212, 13.936], [7.273, 5.379, 18.779], [3.813, 8.765, 18.15], [0.206, 3.714, 14.657], [5.869, 3.387, 14.074], [6.574, 7.476, 15.292], [9.471, -0.073, 20.154], [3.392, 4.127, 13.618], [8.396, 3.065, 14.003], [2.345, -0.09, 14.055], [9.224, 8.283, 15.061], [4.276, 3.602, 20.094], [5.231, 0.78, 14.471], [3.012, 0.389, 16.337], [2.307, 9.629, 17.627]]}, "notes_on_the_results": {"known_limit": "Where our DFT code holds a lanthanide's 4f shell in the core, it uses pslibrary's PAW files with an added f projector. That projector was set by agreement with VASP, so a repeat in VASP isn't wholly independent. "}, "run_times": ["melt and quench of 2 cells with the learned potential PET-MAD, 64 runs (170 atoms): 3,091 to 5,997 s each on 4 vCPUs (AMD EPYC, Intel Xeon).", "r²SCAN relaxation in our DFT code, 128 runs (170 atoms): 136 to 836 s each on 16 vCPUs (AMD EPYC, Intel Xeon).", "HSE06 single point in our DFT code, 4 runs (170 atoms): 491 to 578 s each on 16 vCPUs (AMD EPYC)."]}